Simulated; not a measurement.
{"material": "amorphous SiO₂/largely crystalline HfO₂ with an oxide layer of 50% Ho and 50% Tl", "family": "dipole layers between amorphous silica and largely crystalline hafnia", "design": {"dopant": "Ho", "codopant": "Tl", "share": 50}, "added_cations_1e14_per_cm2": {"Ho": 3.63, "Tl": 3.63}, "method": "Learned potentials made this structure. NEP89 quenched the two films, and PET-MAD relaxed them, and then, with every mass set to 25 u, melted the middle of the stack at 5000 K, held it at 3200 K for 4.5 ps, cooled it to 1400 K in 9 ps and then to 100 K, and relaxed it. r²SCAN in our DFT code at 500 eV (PAW, Γ point, dipole correction) then relaxed it for up to 12 steps, towards 0.12 eV/Å. Atoms tagged 0 stayed where the potentials put them, and those tagged 2 moved as one body. The undoped stacks' and crystalline oxides' values were calculated beforehand in our DFT code, with the same PAW files. A threshold shift is the vacuum step of a blank, which is the same stack with a layer of HfO₂, less this stack's. The learned potential is poor for open 4f shells, so it melted Y in place of Ho, and only the DFT relaxation tells the two apart. There Ho is trivalent, with its 4f electrons held in the core, so their levels are left out of the gap.", "check_against_measurements": "This method missed its check: for six elements, differences between mean shifts were 0.32 V off, where 0.25 was allowed and predicting no change gives 0.44. That supports a large change's direction, and not its size. The other quantities are unchecked. No measured shift was compared for Ho. No measured shift was compared for Tl.", "limits": "There is no silicon channel, gate metal or fixed charge, and the layer was put at the interface by hand. The potentials have no explicit long-range electrostatics. PET-MAD's energies favour large dipoles more than r²SCAN's do, so it probably exaggerates differences between layers. The slab's free faces can set its gap. The melt's height is fixed by an assumed volume for each oxide, which the added thickness mostly repeats.", "note": "This is one small glass. Its step scatters from glass to glass by 0.6 to 1.2 V, depending on the layer, so only the mean of many is a prediction. A state's shares are as our DFT code divides it among the atoms, and another division would give other shares.", "caution": "Some of these results are doubtful; see the notes after them.", "zero_of_the_shifts": "The blank only adds HfO₂ to HfO₂, which should shift nothing, yet its vacuum step lies 0.26 ± 0.05 V from that of the stack with no layer, for an unknown cause. So the zero of these shifts is unsure by about that much, and those from the blank were mostly more negative than the measured ones.", "threshold_shift_of_all_cells_V": {"mean": -0.807, "standard_error": 0.076, "cells": 126, "mean_from_the_stack_with_no_layer": -0.536}, "r2SCAN": {"vacuum_step_hafnia_less_silica_eV": -1.515, "slab_gap_eV": 3.131, "highest_filled_state_shares": {"Si": 0.01, "O": 0.52, "Hf": 0.02, "Ho": 0.01, "Tl": 0.43}, "lowest_empty_state_shares": {"Si": 0.01, "O": 0.35, "Hf": 0.09, "Ho": 0.16, "Tl": 0.38}, "threshold_shift_V": -0.418, "largest_force_left_eV_per_angstrom": 0.05, "dopants": {"Ho": {"effective_coordination_number": 4.35, "oxygen_bond_angstrom": 2.158, "share_of_its_oxygens_on_Si": 0.71, "share_of_its_oxygens_on_Hf": 0.35}, "Tl": {"effective_coordination_number": 4.52, "oxygen_bond_angstrom": 2.747, "share_of_its_oxygens_on_Si": 0.7, "share_of_its_oxygens_on_Hf": 0.45}}, "Si_O_Si_bridges": 41, "oxygens_on_one_Si": 14, "O_O_bonds": 0}, "structure_from_the_learned_potentials": {"cell_angstrom": [10.5, 10.5, 29.0], "elements": "Si O O O O Si Si O O O Si O Si O O Si Si O Si Si O O O O O O O Si O O Si O O O O O O O Si O Si Si O O Si O Si O O O O Si O O O O Si O O O Si O O Si O O Si O O Si Si Si O Hf Hf O O O O O O O O Hf O Hf O O O O O Hf O Hf O Hf O O O O O Hf Hf O O Hf Hf O O O O O Hf Hf O O O O Hf Hf O O O O Hf Hf O O O O Hf Hf O O Hf Hf O Hf Hf O O O Hf O Ho Tl Ho O O O O O Ho Tl O O Tl Ho O Tl", "tags": "0000010110110111001010101011001011000011011001010110110111100001101001002212221211111122212121211221211122121112221111221221121112222221122122111111111111111111", "positions_angstrom": [[2.89, 8.423, 5.763], [7.888, 6.806, 6.112], [8.286, 2.009, 7.09], [9.665, 8.575, 5.615], [4.387, 8.602, 5.188], [3.836, 3.096, 16.269], [6.776, 9.222, 8.645], [7.799, 6.652, 13.694], [8.676, 7.745, 16.098], [8.072, 8.752, 7.781], [2.883, 9.066, 11.242], [10.474, 6.967, 10.034], [1.938, 3.24, 6.83], [7.231, 10.374, 9.627], [8.324, 8.28, 11.738], [9.525, 5.715, 9.814], [1.843, 8.073, 8.304], [3.144, 2.26, 6.351], [7.766, 6.84, 12.044], [1.388, 6.0, 6.305], [6.194, 1.987, 10.509], [4.971, 0.527, 5.598], [4.464, 8.575, 11.374], [1.742, 9.541, 5.406], [10.295, 4.293, 9.884], [8.966, 5.626, 8.3], [8.43, 5.703, 11.066], [9.006, 6.754, 14.846], [0.643, 9.047, 7.763], [0.4, 2.81, 6.526], [10.309, 1.183, 10.206], [2.182, 4.626, 6.067], [0.198, 10.317, 10.902], [6.89, 6.286, 17.981], [7.006, 9.18, 5.353], [5.868, 2.868, 6.042], [1.496, 6.551, 7.837], [10.315, 5.756, 6.008], [4.663, 3.824, 13.688], [6.205, 7.94, 9.491], [8.16, 8.385, 6.187], [7.388, 0.926, 10.864], [1.698, 0.522, 19.409], [10.125, 0.452, 6.136], [8.85, 5.644, 6.676], [1.012, 2.245, 10.62], [0.329, 9.528, 6.225], [2.256, 8.489, 9.837], [4.987, 1.571, 8.102], [8.839, 1.638, 10.747], [3.106, 0.126, 11.544], [9.874, 1.693, 7.107], [2.047, 8.364, 12.456], [7.003, 0.349, 12.295], [2.157, 7.042, 5.328], [4.17, 4.773, 12.433], [5.273, 7.361, 10.645], [2.206, 4.597, 10.797], [6.149, 6.717, 11.844], [5.635, 9.435, 7.518], [4.702, 1.822, 6.509], [6.578, 3.609, 8.404], [3.113, 8.473, 7.38], [3.804, 4.776, 10.847], [3.697, 3.62, 17.842], [1.97, 3.516, 8.415], [1.262, 3.677, 9.867], [10.328, 1.296, 8.592], [8.047, 4.34, 6.212], [5.524, 2.676, 9.221], [7.188, 3.207, 6.934], [5.518, 9.542, 5.905], [3.557, 2.091, 21.984], [0.056, 0.62, 23.377], [1.956, 7.461, 18.056], [7.052, 2.09, 21.989], [5.302, 4.578, 23.754], [5.307, 7.019, 23.805], [5.321, 0.748, 20.061], [5.308, 9.827, 23.75], [10.395, 3.442, 18.088], [9.0, 5.262, 15.477], [8.678, 8.663, 20.088], [5.382, 2.172, 18.534], [4.491, 9.948, 14.785], [0.134, 4.56, 19.683], [0.053, 4.618, 21.797], [0.051, 7.342, 21.992], [0.062, 9.869, 21.793], [1.737, 9.474, 15.894], [1.809, 9.824, 23.748], [5.303, 7.434, 18.6], [3.554, 4.619, 21.799], [3.496, 4.789, 19.584], [0.054, 2.093, 21.991], [8.603, 7.586, 18.156], [1.946, 8.595, 20.123], [3.555, 7.339, 21.995], [8.802, 4.578, 23.753], [5.352, 5.995, 20.015], [7.059, 7.337, 21.986], [3.343, 10.479, 16.278], [3.503, 10.163, 19.66], [3.719, 6.302, 18.148], [1.809, 1.766, 23.801], [3.557, 0.62, 23.376], [7.129, 4.96, 19.67], [8.801, 7.022, 23.812], [5.296, 8.731, 20.136], [3.619, 8.845, 17.947], [8.744, 3.453, 20.157], [3.561, 9.864, 21.794], [7.055, 5.872, 23.381], [8.803, 3.208, 22.279], [5.226, 3.502, 20.081], [2.832, 1.885, 15.875], [3.982, 0.831, 18.008], [10.26, 7.31, 13.934], [7.054, 0.622, 23.38], [8.804, 8.458, 22.277], [1.568, 5.918, 19.307], [1.802, 4.574, 23.753], [8.809, 9.831, 23.745], [8.996, 5.929, 19.339], [8.758, 2.286, 18.306], [1.804, 8.455, 22.277], [7.008, 1.035, 18.19], [5.393, 2.576, 16.361], [1.586, 6.61, 16.356], [5.302, 1.771, 23.807], [5.304, 3.21, 22.279], [5.308, 8.456, 22.278], [1.798, 7.016, 23.807], [7.055, 9.868, 21.796], [0.05, 5.87, 23.382], [7.069, 10.128, 19.681], [1.888, 3.568, 20.193], [1.805, 3.208, 22.277], [3.552, 5.87, 23.384], [8.608, 2.273, 16.299], [8.803, 1.77, 23.806], [7.056, 4.615, 21.798], [0.192, 9.818, 19.702], [9.135, 0.601, 19.373], [10.42, 8.343, 11.594], [7.485, 10.474, 15.639], [7.299, 3.917, 15.91], [6.941, 8.824, 18.117], [6.128, 4.333, 14.121], [4.406, 3.612, 9.91], [7.093, 3.612, 18.173], [4.451, 2.298, 13.294], [1.732, 7.808, 14.644], [5.339, 6.829, 14.332], [0.045, 8.392, 18.217], [3.72, 4.192, 15.039], [1.603, 1.496, 13.026], [4.934, 0.308, 12.817], [4.242, 6.204, 10.199], [0.581, 3.888, 15.712]]}, "structure_after_r2SCAN": {"cell_angstrom": [10.5, 10.5, 29.0], "elements": "Si O O O O Si Si O O O Si O Si O O Si Si O Si Si O O O O O O O Si O O Si O O O O O O O Si O Si Si O O Si O Si O O O O Si O O O O Si O O O Si O O Si O O Si O O Si Si Si O Hf Hf O O O O O O O O Hf O Hf O O O O O Hf O Hf O Hf O O O O O Hf Hf O O Hf Hf O O O O O Hf Hf O O O O Hf Hf O O O O Hf Hf O O O O Hf Hf O O Hf Hf O Hf Hf O O O Hf O Ho Tl Ho O O O O O Ho Tl O O Tl Ho O Tl", "tags": "0000010110110111001010101011001011000011011001010110110111100001101001002212221211111122212121211221211122121112221111221221121112222221122122111111111111111111", "positions_angstrom": [[2.89, 8.423, 5.763], [7.888, 6.806, 6.112], [8.286, 2.009, 7.09], [9.665, 8.575, 5.615], [4.387, 8.602, 5.188], [4.299, 2.597, 15.965], [6.776, 9.222, 8.645], [7.955, 6.465, 13.617], [9.294, 7.3, 15.83], [8.072, 8.752, 7.781], [2.944, 9.066, 11.156], [10.503, 6.941, 10.004], [1.938, 3.24, 6.83], [7.25, 10.369, 9.626], [8.421, 8.236, 11.778], [9.553, 5.69, 9.787], [1.843, 8.073, 8.304], [3.144, 2.26, 6.351], [7.833, 6.792, 12.004], [1.388, 6.0, 6.305], [6.239, 1.974, 10.489], [4.971, 0.527, 5.598], [4.515, 8.562, 11.288], [1.742, 9.541, 5.406], [10.326, 4.277, 9.883], [8.966, 5.626, 8.3], [8.42, 5.672, 10.982], [9.326, 6.338, 14.539], [0.643, 9.047, 7.763], [0.4, 2.81, 6.526], [10.355, 1.191, 10.197], [2.182, 4.626, 6.067], [0.209, 10.305, 10.875], [7.495, 5.811, 17.607], [7.006, 9.18, 5.353], [5.868, 2.868, 6.042], [1.496, 6.551, 7.837], [10.315, 5.756, 6.008], [4.885, 3.594, 13.456], [6.262, 7.909, 9.476], [8.16, 8.385, 6.187], [7.462, 0.948, 10.832], [2.343, 0.007, 18.855], [10.125, 0.452, 6.136], [8.85, 5.644, 6.676], [1.063, 2.235, 10.626], [0.329, 9.528, 6.225], [2.25, 8.45, 9.822], [4.987, 1.571, 8.102], [8.892, 1.684, 10.72], [3.192, 0.122, 11.372], [9.874, 1.693, 7.107], [2.128, 8.387, 12.382], [7.146, 0.358, 12.274], [2.157, 7.042, 5.328], [4.258, 4.705, 12.4], [5.338, 7.323, 10.631], [2.24, 4.608, 10.795], [6.206, 6.742, 11.864], [5.635, 9.435, 7.518], [4.702, 1.822, 6.509], [6.578, 3.609, 8.404], [3.113, 8.473, 7.38], [3.844, 4.743, 10.826], [4.269, 3.074, 17.543], [1.97, 3.516, 8.415], [1.295, 3.669, 9.877], [10.328, 1.296, 8.592], [8.047, 4.34, 6.212], [5.542, 2.659, 9.214], [7.188, 3.207, 6.934], [5.518, 9.542, 5.905], [4.18, 1.617, 21.538], [0.68, 0.146, 22.931], [2.542, 6.981, 17.614], [7.676, 1.616, 21.542], [5.925, 4.104, 23.308], [5.931, 6.545, 23.358], [5.947, 0.294, 19.651], [5.932, 9.353, 23.304], [10.98, 3.017, 17.582], [9.335, 4.798, 15.007], [9.286, 8.223, 19.676], [5.998, 1.693, 18.115], [4.832, 9.587, 14.453], [0.734, 4.066, 19.234], [0.677, 4.144, 21.35], [0.674, 6.868, 21.545], [0.685, 9.396, 21.346], [2.174, 8.838, 15.729], [2.433, 9.351, 23.302], [5.898, 6.943, 18.19], [4.177, 4.145, 21.352], [4.075, 4.332, 19.173], [0.678, 1.619, 21.544], [9.2, 7.105, 17.845], [2.582, 8.123, 19.69], [4.178, 6.866, 21.548], [9.426, 4.104, 23.306], [5.941, 5.522, 19.6], [7.682, 6.864, 21.539], [3.736, 9.988, 15.992], [4.143, 9.663, 19.238], [4.31, 5.809, 17.71], [2.432, 1.292, 23.354], [4.181, 0.146, 22.929], [7.708, 4.438, 19.216], [9.424, 6.548, 23.365], [5.887, 8.265, 19.705], [4.217, 8.345, 17.515], [9.342, 2.935, 19.678], [4.184, 9.39, 21.347], [7.678, 5.398, 22.935], [9.426, 2.734, 21.833], [5.905, 3.04, 19.649], [3.244, 1.416, 15.611], [4.659, 0.302, 17.579], [10.511, 6.9, 13.548], [7.677, 0.148, 22.933], [9.428, 7.984, 21.83], [2.17, 5.433, 18.887], [2.426, 4.1, 23.306], [9.432, 9.357, 23.298], [9.598, 5.431, 18.965], [9.369, 1.813, 17.771], [2.428, 7.982, 21.83], [7.619, 0.573, 17.754], [5.864, 2.09, 15.913], [2.052, 6.04, 15.977], [5.926, 1.297, 23.36], [5.927, 2.736, 21.833], [5.931, 7.982, 21.831], [2.422, 6.543, 23.36], [7.679, 9.394, 21.35], [0.673, 5.396, 22.936], [7.685, 9.672, 19.236], [2.483, 3.083, 19.757], [2.429, 2.734, 21.83], [4.175, 5.396, 22.938], [9.136, 1.766, 15.773], [9.426, 1.297, 23.36], [7.679, 4.142, 21.351], [0.822, 9.351, 19.254], [9.789, 0.117, 18.825], [10.503, 8.308, 11.533], [7.971, 10.0, 15.132], [7.751, 3.341, 15.378], [7.524, 8.346, 17.727], [6.408, 3.996, 13.766], [4.404, 3.57, 9.888], [7.687, 3.141, 17.645], [4.51, 2.131, 12.976], [1.964, 7.327, 14.326], [5.592, 6.498, 14.445], [0.644, 7.854, 17.881], [4.094, 3.834, 14.91], [1.659, 1.21, 12.98], [5.063, 0.154, 12.608], [4.304, 6.169, 10.195], [1.091, 3.627, 15.254]]}, "notes_on_the_results": {"known_limit": "Where our DFT code holds a lanthanide's 4f shell in the core, it uses pslibrary's PAW files with an added f projector. That projector was set by agreement with VASP, so a repeat in VASP isn't wholly independent. "}, "run_times": ["melt and quench of 2 cells with the learned potential PET-MAD, 64 runs (160 atoms): 2,707 to 10,926 s each on 4 vCPUs (AMD EPYC, Intel Xeon).", "r²SCAN relaxation in our DFT code, 126 runs (160 atoms): 123 to 1,698 s each on 16 vCPUs (AMD EPYC, Intel Xeon).", "HSE06 single point in our DFT code, 4 runs (160 atoms): 469 to 783 s each on 16 vCPUs (AMD EPYC, Intel Xeon)."]}